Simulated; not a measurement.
{"subject": "A step of wet etching: the Si–O bond of Si(CH₃)(OH)₂–OSi(OH)₃, attacked in water by water, with 3 further water molecules", "context": "The cluster is a free molecule that stands for one site of a low-k organosilicate, with no lattice to hold it. The etchant is met in rinses and every aqueous bath. Clusters and etchants are crossed systematically, so this needn't be a workable etch, and one step's rate isn't a film's etch rate.", "cluster_smiles": "C[Si:1](O)(O)[O:2][Si](O)(O)O", "etchant_smiles": "[OH2:3]", "numbered_atoms": "1 is the centre, 2 leaves it, and 3 or an atom like it attacks. Protons on N, O, S and halogens are free to move, so the names are of the starting forms.", "total_charge": 0, "method": {"search": "A learned potential (OrbMol-v2), with a correction for the solvent that we fitted to DFT, searched at random for the complexes, intermediates and saddles, with protons passing directly or by way of the other molecules. It kept only paths on which the named etchant breaks the named bond, though a water may bind the centre too, and which leave the cluster's other bonds whole. So an attack by another of the molecules, on another bond or on a capping group may be faster. Most of that search ran on a quicker network that we taught to copy the potential, which then refined the lowest. All structures are closed shells, so no path by way of radicals, or of the solid's own electrons and holes, was searched.", "structures_and_vibrations": "B3LYP-D4 in PySCF, in a C-PCM continuum of water with SMD's radii (but at least 2 Å for metals), then converged the lowest candidates, followed each saddle downhill to both its ends by relaxations in short steps, and gave the vibrations, by differences of its forces. Its basis is def2-SVP on H to F, and def2-TZVP on heavier atoms without the main groups' f functions, with diffuse functions on N, chalcogens and halogens. Every structure, vibration and energy here is from DFT or beyond. ", "energies": "Final energies are single points by PySCF, in the def2-TZVPD basis with density fitting, in SMD's continuum of water at 25 °C, with SMD18's radii for Br and I and at least 2 Å for each metal. Elements past Kr have def2's scalar-relativistic core potentials, and there is no other relativity, no spin–orbit coupling and no counterpoise correction. The second continuum is C-PCM, with 1.2 times the van der Waals radii (1.32 Å for H, and at least 2.4 Å for metals) and no surface tensions. The values in a vacuum are on the same structures. There most ions with two or more negative charges don't bind their last electrons, which only the basis holds in. CCSD(T) is a composite estimate of its basis limit in a vacuum, with ωB97M-V's solvation energy added: Hartree–Fock in quadruple zeta, MP2's correlation extrapolated from triple and quadruple zeta (both by PySCF), and Psi4's DLPNO-CCSD(T) less its local MP2 in triple zeta, with its normal cut-offs, but for a tight one on pairs and looser ones on triples. The bases are jun-cc-pV(n+d)Z for H, B to F and Al to Cl, cc-pwCVnZ for the d block, and aug-cc-pwCVnZ less its highest diffuse shell for the heavier p block, with core potentials from Cu on. The d block's outer cores and the heavier p block's d shells are correlated, and other cores are frozen. On 14 small reactions of ours, the local approximation was 0.014 eV (0.6% of their mean size) from canonical CCSD(T) on average, and at most 0.04 eV (3%), and bound every complex a little too weakly.", "charges_and_bond_orders": "Charges, Wiberg's bond orders (both in intrinsic atomic orbitals) and frontier levels are ωB97M-V's in SMD. Atoms are numbered by their lines in that point's own structure, and angles are in degrees.", "free_energies": "A free energy adds to each method's energy the zero-point and thermal terms of a rigid rotor and harmonic oscillator, with Grimme's free-rotor entropy for soft modes, at 1 mol/L. Each state is the lowest arrangement that was found for it, with no symmetry number or entropy of conformers, so values are for one bond. Changes of conformer and of hydrogen bonds, the moves of protons away from an intermediate's centre or within the reactants' and products' complexes, and a metal's uptake of water are all taken to be fast.", "barriers_and_rates": "The barrier is the largest rise in free energy along the path, from the separate reactants, their complex, or any intermediate that is reached before that rise's top. B3LYP-D4, with estimated thermal terms, judges which minima off the path are so reached. But where such a minimum seemed deep enough to raise the barrier, and its way in lay within about 30 kJ/mol of that top, ωB97M-V at 25 °C settles it for all methods. Every method's barrier is along the path that is lowest by ωB97M-V, which needn't be its own lowest. Rates are Eyring's, with no tunnelling or recrossing. The continuum is that of pure water at 25 °C at every temperature, which is a rough stand-in for a hot or concentrated bath, and its own entropy is counted in the energy. Bringing molecules together costs a gas's entropy here, so a barrier from the separate reactants probably grows too fast with temperature, by roughly 15 kJ/mol in 100 K, and these rates give no reliable activation energy."}, "known_errors": "These calculations missed their check against measurements, in every method. On 31 measured rates of molecules in water, ωB97M-V's barriers are 13 kJ/mol (17%) off on average, which is over a hundredfold in rate. It orders 49 of 53 clearly different pairs of molecules' rates rightly, but its differences are about as far off as the measured ones are large. Against 19 etch rates of Si, Ge and their compounds, each taken as one site's barrier, it's 27 kJ/mol (30%) off, and orders only 16 of 21 clear pairs rightly, so it doesn't predict selectivities. Its 22 activation energies are 30 kJ/mol (51%) too low on average. No molecule tested an oxidation, fluoride's attack on Si, or any bond of Si or Ge but Si–O, and nothing tested HfO₂, ZrO₂, a low-k film or any III–V compound but AlN. For Si–O bonds, ωB97M-V's barriers are 13 kJ/mol (19%) too high on average for four methylsiloxanes with H₃O⁺ and OH⁻, but 30 (30%) too low against six etch rates of silica. In our own tests, three new searches in place of the one, with an earlier and less thorough way of following them up, moved 102 barriers by 4 kJ/mol (6%) on average, 13 of them by over 10, and by at most 26. Converging and vibrating the structures again in a triple-zeta basis on every atom moved 21 smaller cases' barriers by 1.2 kJ/mol (1.4%) on average, and by at most 4. The forces leave out the grid's response. Adding it, on a finer grid, moved 34 structures' free energies by 0.3 kJ/mol on average (0.4% of a typical barrier), and by at most 3.", "separate_reactants": {"about": "The zero of every level is the cluster alone at 1 mol/L, and the etchant together with its waters at 13.8 mol/L, which is pure water's 55.3 shared among such clusters, each in the continuum.", "cluster": {"centre": "Si2", "centre's_charge": 1.86, "centre's_neighbours": [{"atoms": "Si2–O5", "group": "O(Si), which leaves", "length_ang": 1.644, "bond_order": 0.7, "charge": -1.02, "hydrogen_bonds_accepted": 0}, {"atoms": "Si2–C1", "group": "CH₃", "length_ang": 1.836, "bond_order": 0.81, "charge": -0.94, "angle_from_the_leaving_atom": 112}, {"atoms": "Si2–O3", "group": "OH", "length_ang": 1.657, "bond_order": 0.72, "charge": -0.9, "hydrogen_bonds_accepted": 1, "angle_from_the_leaving_atom": 102}, {"atoms": "Si2–O4", "group": "OH", "length_ang": 1.644, "bond_order": 0.77, "charge": -0.91, "hydrogen_bonds_accepted": 0, "angle_from_the_leaving_atom": 110}], "highest_filled_eV": -11.26, "lowest_empty_eV": 0.559}, "etchant_with_its_waters": {"molecules": "4 H₂O", "highest_filled_eV": -11.552}}, "mechanism": "associative: the centre takes a new group, and the bond breaks afterwards", "lowest_path_found": [{"point": "the reactants' complex", "molecules": "Si₂CH₈O₆ + 4 H₂O", "free_energy_at_25_C_kJ_per_mol": {"ωB97M-V": 3.4, "PBE0-D3(BJ)": -2.3, "r²SCAN-D4": -4.0, "LC-ωPBE-D3(BJ)": 5.2, "ωB97M-V in C-PCM": 3.6}, "energy_without_thermal_terms_by_ωB97M-V_kJ_per_mol": -57.8, "centre": "Si2", "centre's_charge": 1.84, "centre's_neighbours": [{"atoms": "Si2–O5", "group": "O(Si), which leaves", "length_ang": 1.647, "bond_order": 0.7, "charge": -1.02, "hydrogen_bonds_accepted": 0}, {"atoms": "Si2–C1", "group": "CH₃", "length_ang": 1.84, "bond_order": 0.81, "charge": -0.94, "angle_from_the_leaving_atom": 110}, {"atoms": "Si2–O3", "group": "OH", "length_ang": 1.656, "bond_order": 0.72, "charge": -0.9, "hydrogen_bonds_accepted": 1, "angle_from_the_leaving_atom": 107}, {"atoms": "Si2–O4", "group": "OH", "length_ang": 1.638, "bond_order": 0.78, "charge": -0.93, "hydrogen_bonds_accepted": 0, "angle_from_the_leaving_atom": 110}], "imaginary_modes_counted_as_real_per_cm": ["11i"]}, {"point": "saddle 1", "what": "Between the two ends of its descents, Si2–O12 forms, H26 moves from O12 to O13 and H29 moves from O13 to O10.", "unstable_mode_per_cm": "625i", "that_mode_mostly_changes": ["O13–H29", "O10–H29"], "free_energy_at_25_C_kJ_per_mol": {"ωB97M-V": 101.6, "PBE0-D3(BJ)": 90.7, "r²SCAN-D4": 82.2, "LC-ωPBE-D3(BJ)": 97.7, "ωB97M-V in C-PCM": 102.5}, "energy_without_thermal_terms_by_ωB97M-V_kJ_per_mol": 46.8, "note": "By ωB97M-V, with the thermal terms, it lies under a neighbouring minimum, and so is no barrier from that side.", "centre": "Si2", "centre's_charge": 1.78, "centre's_neighbours": [{"atoms": "Si2–O5", "group": "O(Si), which leaves", "length_ang": 1.69, "bond_order": 0.64, "charge": -1.02, "hydrogen_bonds_accepted": 0}, {"atoms": "Si2–C1", "group": "CH₃", "length_ang": 1.882, "bond_order": 0.77, "charge": -0.92, "angle_from_the_leaving_atom": 122}, {"atoms": "Si2–O3", "group": "OH", "length_ang": 1.823, "bond_order": 0.52, "charge": -0.91, "hydrogen_bonds_accepted": 1, "angle_from_the_leaving_atom": 89}, {"atoms": "Si2–O4", "group": "OH", "length_ang": 1.71, "bond_order": 0.66, "charge": -0.88, "hydrogen_bonds_accepted": 1, "angle_from_the_leaving_atom": 119}, {"atoms": "Si2–O12", "group": "OH", "length_ang": 1.813, "bond_order": 0.5, "charge": -0.86, "hydrogen_bonds_accepted": 1, "angle_from_the_leaving_atom": 86}], "other_changing_bonds": [{"atoms": "O10–H29", "length_ang": 1.19, "bond_order": 0.44}, {"atoms": "O12–H26", "length_ang": 1.449, "bond_order": 0.23}, {"atoms": "O13–H26", "length_ang": 1.053, "bond_order": 0.61}, {"atoms": "O13–H29", "length_ang": 1.229, "bond_order": 0.4}], "other_imaginary_modes_counted_as_real_per_cm": ["8i"]}, {"point": "intermediate 1", "what": "an adduct", "molecules": "Si₂CH₉O₇⁻ + H₃O⁺ + 2 H₂O", "free_energy_at_25_C_kJ_per_mol": {"ωB97M-V": 101.6, "PBE0-D3(BJ)": 96.3, "r²SCAN-D4": 89.5, "LC-ωPBE-D3(BJ)": 100.5, "ωB97M-V in C-PCM": 106.7}, "energy_without_thermal_terms_by_ωB97M-V_kJ_per_mol": 35.6, "centre": "Si2", "centre's_charge": 1.78, "centre's_neighbours": [{"atoms": "Si2–O5", "group": "O(Si), which leaves", "length_ang": 1.83, "bond_order": 0.47, "charge": -1.02, "hydrogen_bonds_accepted": 1}, {"atoms": "Si2–C1", "group": "CH₃", "length_ang": 1.879, "bond_order": 0.76, "charge": -0.92, "angle_from_the_leaving_atom": 91}, {"atoms": "Si2–O3", "group": "OH", "length_ang": 1.78, "bond_order": 0.57, "charge": -0.97, "hydrogen_bonds_accepted": 0, "angle_from_the_leaving_atom": 171}, {"atoms": "Si2–O4", "group": "OH", "length_ang": 1.705, "bond_order": 0.67, "charge": -0.88, "hydrogen_bonds_accepted": 1, "angle_from_the_leaving_atom": 88}, {"atoms": "Si2–O10", "group": "OH", "length_ang": 1.723, "bond_order": 0.62, "charge": -0.83, "hydrogen_bonds_accepted": 1, "angle_from_the_leaving_atom": 85}]}, {"point": "saddle 2", "what": "Between the two ends of its descents, Si2–O5 breaks and H25 moves from O11 to O5.", "unstable_mode_per_cm": "424i", "that_mode_mostly_changes": ["O5–H25", "O11–H25"], "free_energy_at_25_C_kJ_per_mol": {"ωB97M-V": 101.4, "PBE0-D3(BJ)": 97.1, "r²SCAN-D4": 89.0, "LC-ωPBE-D3(BJ)": 102.0, "ωB97M-V in C-PCM": 106.7}, "energy_without_thermal_terms_by_ωB97M-V_kJ_per_mol": 38.2, "note": "By ωB97M-V, with the thermal terms, it lies under a neighbouring minimum, and so is no barrier from that side.", "centre": "Si2", "centre's_charge": 1.78, "centre's_neighbours": [{"atoms": "Si2–O5", "group": "O(Si), which leaves", "length_ang": 2.026, "bond_order": 0.34, "charge": -0.96, "hydrogen_bonds_accepted": 1}, {"atoms": "Si2–C1", "group": "CH₃", "length_ang": 1.867, "bond_order": 0.78, "charge": -0.92, "angle_from_the_leaving_atom": 88}, {"atoms": "Si2–O3", "group": "OH", "length_ang": 1.739, "bond_order": 0.62, "charge": -0.95, "hydrogen_bonds_accepted": 0, "angle_from_the_leaving_atom": 172}, {"atoms": "Si2–O4", "group": "OH", "length_ang": 1.691, "bond_order": 0.69, "charge": -0.88, "hydrogen_bonds_accepted": 1, "angle_from_the_leaving_atom": 84}, {"atoms": "Si2–O10", "group": "OH", "length_ang": 1.705, "bond_order": 0.66, "charge": -0.86, "hydrogen_bonds_accepted": 2, "angle_from_the_leaving_atom": 83}], "other_changing_bonds": [{"atoms": "O5–H25", "length_ang": 1.293, "bond_order": 0.34}, {"atoms": "O11–H25", "length_ang": 1.146, "bond_order": 0.49}]}, {"point": "the products' complex", "molecules": "SiCH₆O₃ + SiH₄O₄ + 3 H₂O", "free_energy_at_25_C_kJ_per_mol": {"ωB97M-V": 22.6, "PBE0-D3(BJ)": 15.6, "r²SCAN-D4": 12.9, "LC-ωPBE-D3(BJ)": 24.7, "ωB97M-V in C-PCM": 22.7}, "energy_without_thermal_terms_by_ωB97M-V_kJ_per_mol": -41.0, "centre": "Si2", "centre's_charge": 1.84, "centre's_neighbours": [{"atoms": "Si2–O5", "group": "OH(Si), which leaves", "length_ang": 3.643, "bond_order": 0, "charge": -0.92, "hydrogen_bonds_accepted": 1}, {"atoms": "Si2–C1", "group": "CH₃", "length_ang": 1.84, "bond_order": 0.81, "charge": -0.94}, {"atoms": "Si2–O3", "group": "OH", "length_ang": 1.647, "bond_order": 0.75, "charge": -0.91, "hydrogen_bonds_accepted": 1}, {"atoms": "Si2–O4", "group": "OH", "length_ang": 1.641, "bond_order": 0.78, "charge": -0.93, "hydrogen_bonds_accepted": 0}, {"atoms": "Si2–O12", "group": "OH", "length_ang": 1.668, "bond_order": 0.7, "charge": -0.88, "hydrogen_bonds_accepted": 1}]}], "barrier": {"at_25_C_kJ_per_mol": {"ωB97M-V": 101.6, "PBE0-D3(BJ)": 99.4, "r²SCAN-D4": 93.5, "LC-ωPBE-D3(BJ)": 102.0, "ωB97M-V in C-PCM": 106.7}, "range_over_the_methods_kJ_per_mol": 13.2, "that_range_as_percent_of_ωB97M-V's_barrier": 13, "by_ωB97M-V_it_runs": "from the separate reactants to intermediate 1", "its_parts_by_ωB97M-V_kJ_per_mol": {"energy_in_a_vacuum": 24.3, "the_continuum": 11.3, "zero_point_energy": 14.5, "thermal_enthalpy": -5.6, "minus_T_times_entropy": 57.1}, "the_same_rise_by_the_structures'_B3LYP-D4_kJ_per_mol": 98.6}, "rates": [{"celsius": 25, "barrier_by_ωB97M-V_kJ_per_mol": 101.6, "log10_of_the_rate_per_second_in_pure_water": {"ωB97M-V": -5.0, "PBE0-D3(BJ)": -4.6, "r²SCAN-D4": -3.6, "LC-ωPBE-D3(BJ)": -5.1, "ωB97M-V in C-PCM": -5.9}}, {"celsius": 80, "barrier_by_ωB97M-V_kJ_per_mol": 112.9, "log10_of_the_rate_per_second_in_pure_water": {"ωB97M-V": -3.8, "PBE0-D3(BJ)": -3.2, "r²SCAN-D4": -2.0, "LC-ωPBE-D3(BJ)": -3.9, "ωB97M-V in C-PCM": -4.6}}, {"celsius": 160, "barrier_by_ωB97M-V_kJ_per_mol": 129.7, "log10_of_the_rate_per_second_in_pure_water": {"ωB97M-V": -2.7, "PBE0-D3(BJ)": -2.2, "r²SCAN-D4": -1.2, "LC-ωPBE-D3(BJ)": -2.7, "ωB97M-V in C-PCM": -3.3}}], "net_reaction": {"about": "That bond's reaction with the neutral reagent, between separate molecules in the continuum with no explicit water, each at 1 mol/L but for water, which is pure. Against eight measured equilibria, ωB97M-V's net reactions are 28 kJ/mol (109%) too favourable for the four in which HF replaces a borate's OH, and 6 (47%) off on average for the rest.", "smiles": "C[Si](O)(O)O[Si](O)(O)O + O >> C[Si](O)(O)O + O[Si](O)(O)O", "free_energy_at_25_C_kJ_per_mol": {"ωB97M-V": 4.4, "PBE0-D3(BJ)": 4.9, "r²SCAN-D4": 3.5, "LC-ωPBE-D3(BJ)": 5.9, "CCSD(T)": 5.7, "ωB97M-V in C-PCM": 6.7}, "energy_without_thermal_terms_by_ωB97M-V_kJ_per_mol": 22.9}, "other_saddles_or_held_points": {"about": "These are the structures' own B3LYP-D4 energies, with no thermal terms, above the reactants' complex. None is on the paths above.", "list": [{"between": ["the reactants' complex", "an adduct"], "is_a_saddle": true, "energy_kJ_per_mol": 87.9, "changing_bonds_ang": ["Si–O 2.25"]}]}, "starts_in_the_search": 9775, "series": ["Si–OSi(OH)₃, with OH or CH₃ on the centre, in which what changes is the number of CH₃ groups on the centre", "Si(CH₃)(OH)₂–OSi(OH)₃ with each etchant"], "structures_ang": {"the separate cluster": ["C 2.202 -0.424 -1.219", "Si 0.747 -0.861 -0.187", "O -0.533 -1.465 -1.049", "O 1.252 -1.930 0.954", "O 0.080 0.462 0.525", "Si -1.331 1.271 0.646", "O -1.255 2.757 -0.022", "O -1.730 1.491 2.215", "O -2.477 0.441 -0.173", "H 3.002 0.012 -0.599", "H 1.919 0.311 -1.988", "H 2.605 -1.317 -1.722", "H -0.440 -2.293 -1.544", "H 0.608 -2.295 1.581", "H -0.762 3.458 0.430", "H -1.741 0.724 2.807", "H -2.147 -0.343 -0.656"], "the reactants' complex": ["C 0.104 -0.791 3.352", "Si -0.067 -0.631 1.528", "O -1.382 0.287 1.115", "O -0.262 -2.120 0.874", "O 1.264 0.103 0.894", "Si 2.000 0.679 -0.441", "O 3.234 1.664 -0.020", "O 0.937 1.556 -1.325", "O 2.585 -0.535 -1.356", "O 0.497 -2.239 -1.750", "O -0.884 2.842 0.250", "O -0.872 -0.168 -2.767", "O -3.002 -0.341 -1.014", "H -0.781 -1.286 3.783", "H 0.994 -1.385 3.614", "H 0.201 0.203 3.818", "H -1.243 1.241 0.903", "H -0.051 -2.243 -0.085", "H 3.951 1.310 0.528", "H 0.294 2.116 -0.824", "H 1.948 -1.263 -1.566", "H 0.504 -3.053 -2.277", "H -0.067 -1.580 -2.242", "H -1.635 3.286 -0.177", "H -0.523 3.491 0.876", "H -1.673 -0.199 -2.190", "H -0.291 0.503 -2.352", "H -3.308 -1.258 -0.952", "H -2.473 -0.191 -0.195"], "saddle 1": ["C 2.349 -0.626 -2.048", "Si 0.993 0.151 -0.999", "O 2.114 1.351 -0.207", "O 0.065 1.439 -1.637", "O 0.605 -0.450 0.531", "Si 0.855 -0.215 2.102", "O 2.104 0.807 2.335", "O -0.583 0.381 2.673", "O 1.229 -1.583 2.925", "O -2.742 0.103 1.083", "O -2.457 1.905 -0.795", "O -0.262 -1.001 -1.621", "O -2.188 -1.830 -0.257", "H 1.977 -0.926 -3.041", "H 2.690 -1.549 -1.545", "H 3.231 0.018 -2.185", "H 2.840 1.648 -0.771", "H 0.489 2.292 -1.458", "H 2.329 1.191 1.435", "H -0.715 0.477 3.629", "H 0.531 -2.239 3.070", "H -1.991 0.244 1.719", "H -2.674 0.843 0.397", "H -3.073 1.742 -1.526", "H -1.554 1.706 -1.161", "H -1.372 -1.505 -0.838", "H -0.438 -0.932 -2.569", "H -1.869 -2.561 0.296", "H -2.482 -0.880 0.464"], "intermediate 1": ["C 0.303 1.795 1.994", "Si -1.044 1.087 0.892", "O -2.106 2.514 0.958", "O -2.231 0.080 1.588", "O -0.043 -0.408 0.560", "Si -0.234 -1.999 0.558", "O -0.495 -2.411 -1.034", "O 1.061 -2.843 1.110", "O -1.475 -2.469 1.515", "O -1.021 1.315 -0.816", "O 2.101 0.151 -2.887", "O 2.502 0.213 -0.233", "O -0.393 -0.311 -2.597", "H 1.073 2.271 1.362", "H -0.075 2.569 2.680", "H 0.806 1.014 2.583", "H -2.173 2.906 1.839", "H -3.048 0.554 1.798", "H -0.575 -3.340 -1.297", "H 1.857 -2.880 0.560", "H -2.026 -1.672 1.715", "H -1.522 2.095 -1.099", "H -0.668 0.398 -1.864", "H 2.600 -0.590 -3.265", "H 2.355 0.186 -1.923", "H 2.733 1.084 0.123", "H 1.582 0.040 0.090", "H 0.611 -0.153 -2.782", "H -0.455 -1.196 -2.127"], "saddle 2": ["C 0.433 2.204 1.239", "Si -0.994 1.001 1.200", "O -2.287 2.086 1.623", "O -1.202 -0.040 2.517", "O 0.319 -0.404 0.563", "Si -0.080 -1.977 0.395", "O -1.220 -2.107 -0.782", "O 1.159 -2.916 -0.150", "O -0.564 -2.575 1.841", "O -1.785 0.608 -0.258", "O 1.736 0.454 -1.225", "O 2.727 -1.800 -2.179", "O -0.387 1.192 -2.566", "H 0.594 2.618 0.230", "H 0.214 3.049 1.909", "H 1.373 1.733 1.559", "H -2.100 2.671 2.369", "H -1.953 0.213 3.074", "H -1.695 -1.256 -0.886", "H 1.784 -3.263 0.505", "H -0.897 -1.832 2.396", "H -2.642 1.058 -0.330", "H -0.483 2.138 -2.752", "H 2.163 -0.341 -1.672", "H 1.108 0.053 -0.354", "H 2.198 -2.357 -1.565", "H 2.415 -2.031 -3.068", "H 1.030 0.802 -1.857", "H -0.965 1.019 -1.782"], "the products' complex": ["C -0.162 2.782 2.713", "Si 0.128 1.388 1.547", "O -1.277 0.877 0.858", "O 1.172 1.895 0.387", "O 0.905 0.406 -1.874", "Si -0.587 0.404 -2.557", "O -1.487 1.562 -1.837", "O -0.557 0.863 -4.127", "O -1.244 -1.090 -2.463", "O 2.110 -1.864 -1.268", "O -1.649 -1.706 0.154", "O 0.730 0.043 2.330", "O 0.789 -2.392 1.074", "H -0.638 3.629 2.193", "H -0.817 2.470 3.542", "H 0.790 3.136 3.140", "H -1.459 -0.088 0.708", "H 1.175 1.384 -0.460", "H -1.542 1.481 -0.858", "H -0.055 0.327 -4.758", "H -1.430 -1.428 -1.551", "H 1.674 -2.143 -0.426", "H 1.918 -2.573 -1.901", "H -2.411 -2.215 0.471", "H -0.840 -2.145 0.520", "H 1.537 0.157 2.857", "H 1.360 -0.471 -1.692", "H 1.021 -3.123 1.667", "H 0.846 -1.566 1.613"]}, "run_times": ["search by a learned potential (OrbMol-v2) plus a model of solvation (29 atoms): 613 s on 32 vCPUs (AMD EPYC).", "convergence of saddles, with the descents to their ends, by B3LYP-D4 in C-PCM water, in PySCF, 4 runs (29 atoms): 682 to 1,194 s each on 8 vCPUs (AMD EPYC, Intel Xeon).", "relaxation of the lowest candidates by B3LYP-D4 in C-PCM water, in PySCF, 4 runs (17 to 29 atoms): 182 to 564 s each on 8 vCPUs (AMD EPYC).", "vibrations by B3LYP-D4 in C-PCM water, in PySCF, 5 runs (29 atoms): 523 to 740 s each on 32 vCPUs (AMD EPYC, Intel Xeon).", "search by a learned potential (OrbMol-v2) plus a model of solvation, 3 runs (11 to 17 atoms): 84 to 287 s each on 16 vCPUs (AMD EPYC, Intel Xeon).", "vibrations by B3LYP-D4 in C-PCM water, in PySCF (17 atoms): 207 s on 16 vCPUs (AMD EPYC).", "relaxation of the lowest candidates by B3LYP-D4 in C-PCM water, in PySCF, 4 runs (3 to 12 atoms): 17 to 133 s each on 4 vCPUs (AMD EPYC).", "vibrations by B3LYP-D4 in C-PCM water, in PySCF, 4 runs (3 to 12 atoms): 7 to 235 s each on 4 vCPUs (AMD EPYC, Intel Xeon).", "search by a learned potential (OrbMol-v2) plus a model of solvation, 2 runs (3 to 9 atoms): 10 to 208 s each on 4 vCPUs (AMD EPYC).", "def2-TZVPD single points in PySCF, in four functionals in SMD water, and in ωB97M-V also in C-PCM and a vacuum, 5 runs (29 atoms): 554 to 752 s each on 8 vCPUs (AMD EPYC).", "def2-TZVPD single points in PySCF, in four functionals in SMD water, and in ωB97M-V also in C-PCM and a vacuum, 5 runs (3 to 17 atoms): 18 to 350 s each on 4 vCPUs (AMD EPYC, Intel Xeon)."]}